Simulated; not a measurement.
{"formula": "TlAuPuSe3", "space_group": "Cmcm", "property": "magnetic ground state among collinear orders", "method": {"name": "r²SCAN+rVV10", "program": "dft", "known_error": "On compounds of Ce, Yb and the actinides in our tests, it told rightly whether a magnet has a net moment or is an antiferromagnet in 29 of 41, and gave moments to 30 of 43 that have no magnetic order."}, "notes": ["The moments are spins alone, and a site's is that within a sphere whose radius is about 0.4 of its atom's shortest bond.", "A label such as Se1 counts that element's sites, in the structure's order.", "The values with spin–orbit coupling rest on a further run, with no atom moved and the spins started along c. All the others leave it out. A small change in an actinide's spin doesn't show that the coupling matters little.", "A partly filled 5f shell has several states in r²SCAN, and a calculation can end in one that is up to 0.1 eV per atom above the lowest, with another gap and another ranking of the magnetic orders.", "The moments on plutonium are the spins alone, without the orbital moment, which opposes the spin and is usually as large or larger. The real moments on plutonium, and their order, may be quite different, or they may vanish. With five 5f electrons plutonium's real moment is about 1 μB at most, and with six it is zero, so a larger spin here doesn't mean a larger real moment.", "r²SCAN puts the filled 5f levels of plutonium too high and the empty ones too low, so the real gap may be much wider than r²SCAN's."], "caution": "Some of these results are doubtful; see the notes after them.", "structure": {"cell": {"a": 4.179, "b": 14.027, "c": 10.749}, "sites": [["Tl", "4c", 0, 0.2502, 0.25], ["Au", "4c", 0, 0.5587, 0.25], ["Pu", "4a", 0, 0, 0], ["Se", "4c", 0, 0.9337, 0.25], ["Se", "8f", 0, 0.3651, 0.5363]], "relaxed_in": "r²SCAN+rVV10", "starting_structure": "a calculated one from the Alexandria database"}, "values": {"magnetic_order": "ferromagnetic", "kind_of_order_is_decided_in_this_method": false, "net_moment_μB_per_formula_unit": 4.0, "magnetisation_T": 0.3, "site_moments_μB": {"Au": -0.08, "Pu": 4.31, "Se1": -0.14, "Se2": -0.11}, "with_spin_orbit": {"sizes_of_spin_moments_μB": {"Pu": 4.09}, "net_spin_moment_μB_per_formula_unit": 3.88}, "without_it_on_the_same_k_points": {"sizes_of_spin_moments_μB": {"Pu": 4.31}, "net_spin_moment_μB_per_formula_unit": 4.0}, "list_of_orders": null}, "ground_state": {"method": "r²SCAN+rVV10", "program": "dft", "energy_above_hull_meV_per_atom": 16}, "notes_on_the_results": {"notes": ["A run with spin–orbit coupling can settle in several states, so it was started both afresh and from the saved density of a run without the coupling. The start from the density gives the values with the coupling, since it ended 16 meV per Pu atom below the fresh start, which had no gap, or one under 0.05 eV. These starts can't rule out a still lower state. Each run that read the density was on the DFT code, and its time includes a repeat of the run that saved it.", "The magnetic order is undecided, since the states that were compared may fill their orbitals differently. The values are for the one that ends lowest. The pairs that Se bridges at over 140° are Pu–Se–Pu at 5.37 Å (142°).", "This is the lowest state found from nine collinear starts. Another order may be as low or lower, so the one that is given isn't established.", "The rougher runs and the final ones disagree by far more than their k-points explain, so they probably reached different fillings of the orbitals. So the differences from parallel spins in rougher runs aren't couplings of the spins, and the order is in doubt."]}}